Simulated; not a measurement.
{"formula": "Y3NiGa3Ge2", "space_group": "P-62m", "property": "electric field gradients and quadrupole couplings", "method": {"name": "r²SCAN", "program": "our DFT code", "known_error": "In our tests on 74 crystals, 83 quadrupole couplings of various elements lay typically 10% from the measured ones, and within 25% four times in five, though small ones can be far off."}, "notes": ["The gradients are for atoms at rest. Vzz is the tensor's principal value of largest size. A coupling is the size of eQVzz/h, for the isotope's tabulated quadrupole moment Q (Stone, IAEA, INDC(NDS)-0833, 2021).", "The gradient at Ni is less sure than the known error says. In our repeats of gradients over 0.3 × 10²¹ V/m² that passed our other checks, our DFT code's and VASP's sizes differed by over a quarter at 17 of 48 sites of Ni and 12 of 44 of Ir, against 4% of all others."], "caution": "Some of these results are doubtful; see the notes after them.", "values": {"sites": {"Y": {"Vzz_1e21_V_per_m2": -2.02, "asymmetry": 0.61}, "Ni": {"Vzz_1e21_V_per_m2": 1.34, "asymmetry": 0.0, "isotope": "61Ni", "quadrupole_coupling_size_MHz": 5.25, "highest_NQR_line_MHz": 2.63}, "Ga": {"Vzz_1e21_V_per_m2": -6.95, "asymmetry": 0.24, "Vzz_axis": "along c", "isotope": "69Ga", "quadrupole_coupling_size_MHz": 28.7, "highest_NQR_line_MHz": 14.5}, "Ge": {"Vzz_1e21_V_per_m2": -12.5, "asymmetry": 0.0, "isotope": "73Ge", "quadrupole_coupling_size_MHz": 59.3, "highest_NQR_line_MHz": 9.88}}}, "structure": {"cell": {"a": 6.952, "c": 4.132}, "sites": [["Y", "3f", 0.3993, 0, 0], ["Ni", "1a", 0, 0, 0], ["Ga", "3g", 0.7728, 0, 0.5], ["Ge", "2d", "1/3", "2/3", 0.5]], "relaxed_in": "r²SCAN", "starting_structure": "a calculated one from the Alexandria database"}, "ground_state": {"method": "r²SCAN", "program": "our DFT code", "energy_above_hull_meV_per_atom": 26, "magnetic_order": "none"}, "notes_on_the_results": {"notes": ["By Löwdin's projections, Ga's p orbital along the axis of Vzz holds 0.93 electrons, and the two across it 0.69 each on average. These counts move charge from anions to cations, so they compare only between sites with like neighbours, and to about 0.03 electron. In our tests such counts followed large changes of a gradient, but not always those of about 10%.", "At Y, Ni and Ge, a coarser mesh of k-points may change the gradient by up to a quarter, or by 0.04 × 10²¹ V/m² where it is small."]}, "run_times": {"this_property": ["Our DFT code, r²SCAN single point with electric field gradients (9 atoms, 2,880 k-points): 14 s on 16 vCPUs (AMD EPYC).", "Our DFT code, r²SCAN single point with electric field gradients (9 atoms, 1,296 k-points): 65 s on 4 vCPUs (Intel Xeon).", "Our DFT code, r²SCAN single point (9 atoms, 588 k-points): 45 s on 4 vCPUs (Intel Xeon).", "Together these used 11 vCPU-minutes."]}}